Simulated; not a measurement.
{"material": "amorphous TiO₂", "defect": "interstitial Br", "method": "These results are calculated by density functional theory, in the hybrid HSE06 unless a key names another functional. The film is modelled by 6 periodic cells, with no surface, which were chosen from 8 for a low energy and a wide gap. First the learned potential PET-MAD-S 1.6 quenched them from the melt at about 50 K/ps, with springs to keep hot anions from pairing. r²SCAN then aged each by keeping whichever of over 100 local disturbances lowered it, and r²SCAN+rVV10 relaxed it to zero stress. Plain r²SCAN then relaxed its atoms once more. Each site is a random hollow of a cell. The film only relaxes about the defect, and isn't melted or annealed with it, so an impurity that was there during growth may be bonded otherwise. The search can move the defect by a bond or more, and to another place at each charge. Our plane-wave PAW DFT code relaxed each charge at fixed volume and spin, first in r²SCAN (500 eV) from distorted starts and from the neighbouring charges' structures, and then in HSE06 (450 eV) from the best of those, at Γ. Spin–orbit coupling and zero-point motion are left out. Charged cells have Kumagai and Oba's correction, and vertical levels that of Gake et al., both in our own code, with the film's dielectric constants from perturbation theory in r²SCAN, at Γ in one to three of its cells.", "known_error": "In our tests, mostly on vacancies, H and main-group guests in oxides and nitrides, a site's thermodynamic level in HSE06 moved by 0.05 eV in VASP at the same structures (root mean square), by 0.2 in a cell four times as large, and by 0.2 with 60% more starts, which moved a mean of six sites by 0.1. Most hardly moved, and a few by 1 eV or more. Those starts moved HSE06's vertical levels by 0.4 eV, and formation energies in both HSE06 and r²SCAN by 0.2, apart from two sites in Si₃N₄. Where we compared them, HSE06's gaps of such cells lay from about 1.5 eV under measured ones (SiO₂ and AlN) to about 1 over (Nb₂O₅), so whether a level near an edge is in a real film's gap isn't settled.", "check_against_measurements": "In HSE06, eleven vertical levels in amorphous oxides were 0.9 eV from measured absorption, photoemission and detrapping energies (root mean square), which misses our bar of 0.6, though an absorption also has the attraction that these leave out. The error in a change was 1.2 eV, against 2.1 for predicting none. HSE06's thermodynamic levels in two silicate glasses failed against redox potentials in melts: under 80% of pairs were in order, and changes were worse than predicting none. A melt compensates each charge and these cells don't, and the errors follow the defect's charge, by about 1 eV for each unit.", "definitions": "A level is the Fermi level at which two relaxed charges are equal in energy, whatever barrier lies between them. A vertical level keeps the atoms of its first charge, and has no attraction between electron and hole. Each method's edges are its own highest filled and lowest empty levels of the same cell with nothing added. They can be tail states, and they and the film's own traps can lie on the miscoordinated atoms that a fast quench leaves. U is the level at which a charge gains an electron less that at which it loses one. It is given only at sites where every carrier is on or beside the defect, so its mean needn't be the difference of the mean levels. A carrier counts as spread if under about half of it lies in a sphere of 15 atoms' volume. So small a cell can't hold a shallow, hydrogen-like state. A state with no unpaired electron is spin-restricted. Each method has its own state of each charge, which is the lowest that it found, except that one with a spread carrier has to be 0.7 eV lower to count, and one with a carrier trapped elsewhere 0.5 eV. Charges that weren't tried can be lower, as the film itself can trap further carriers. A bond is any contact within 0.45 Å of the covalent radii's sum that no third atom bridges at over 80°. Formation energies have the Fermi level at the method's own valence edge, and exchange atoms with solid Br₂. They leave out what the glass itself gained, where undoing the defect shows a gain.", "charges_tried": ["+1", "0", "−1"], "sites": 6, "levels": [{"charges": "+1/0", "above_valence_edge_in_hse06_ev": {"mean": 3.2, "standard_deviation": 0.32, "sites": 6}, "below_conduction_edge_in_hse06_ev": {"mean": 1.04, "standard_deviation": 0.34, "sites": 6}, "above_valence_edge_by_site_in_hse06_ev": [3.29, 3.09, 2.72, 3.15, 3.69, 3.27], "above_valence_edge_in_r2scan_ev": {"mean": 2.28, "standard_deviation": 0.32, "sites": 6}}, {"charges": "0/−1", "above_valence_edge_in_hse06_ev": {"mean": 1.89, "standard_deviation": 0.31, "sites": 6}, "below_conduction_edge_in_hse06_ev": {"mean": 2.35, "standard_deviation": 0.3, "sites": 6}, "above_valence_edge_by_site_in_hse06_ev": [2.29, 1.84, 1.73, 2.26, 1.51, 1.73], "above_valence_edge_in_r2scan_ev": {"mean": 1.14, "standard_deviation": 0.21, "sites": 6}}, {"charges": "+1/−1", "above_valence_edge_in_hse06_ev": {"mean": 2.55, "standard_deviation": 0.2, "sites": 6}, "below_conduction_edge_in_hse06_ev": {"mean": 1.7, "standard_deviation": 0.21, "sites": 6}, "above_valence_edge_by_site_in_hse06_ev": [2.79, 2.46, 2.22, 2.7, 2.6, 2.5], "above_valence_edge_in_r2scan_ev": {"mean": 1.71, "standard_deviation": 0.2, "sites": 6}}], "vertical_levels": [{"from_charge": "0", "to_charge": "+1", "above_valence_edge_in_hse06_ev": {"mean": 0.91, "standard_deviation": 0.4, "sites": 6}, "below_conduction_edge_in_hse06_ev": {"mean": 3.33, "standard_deviation": 0.42, "sites": 6}, "above_valence_edge_by_site_in_hse06_ev": [1.09, 0.26, 0.72, 0.91, 1.46, 1.01]}, {"from_charge": "0", "to_charge": "−1", "above_valence_edge_in_hse06_ev": {"mean": 3.61, "standard_deviation": 0.28, "sites": 6}, "below_conduction_edge_in_hse06_ev": {"mean": 0.63, "standard_deviation": 0.29, "sites": 6}, "above_valence_edge_by_site_in_hse06_ev": [4.0, 3.41, 3.2, 3.7, 3.78, 3.55]}, {"from_charge": "−1", "to_charge": "0", "above_valence_edge_in_hse06_ev": {"mean": 0.66, "standard_deviation": 0.24, "sites": 4}, "below_conduction_edge_in_hse06_ev": {"mean": 3.59, "standard_deviation": 0.23, "sites": 4}, "above_valence_edge_by_site_in_hse06_ev": [1.02, 0.48, 0.6, null, null, 0.55], "notes_on_hse06": ["At 2 of the 6 sites there is no value, as a carrier lay away from the defect, the orbital nearest the gap wasn't the defect's, the changed state wasn't found on it, or a calculation failed. The mean leaves such sites out."]}], "u_by_charge_in_hse06_ev": {"0": {"mean": -1.31, "standard_deviation": 0.48, "sites": 6}}, "states_in_hse06": [{"charge": "+1", "sites_by_where_its_carriers_lie": {"on or beside the defect": 6}, "sites_where_it_is_the_lowest_of_the_charges_tried_somewhere_in_the_gap": 6, "sites_by_unpaired_electrons": {"0": 6}, "sites_with_a_new_bond_between_anions": {"Br–O": 6}, "bonds_of_the_added_Br": {"O": {"mean_number": 1.7, "mean_length_angstrom": 1.98}, "Ti": {"mean_number": 1.0, "mean_length_angstrom": 2.62}}, "formation_energy_in_r2scan_ev": {"mean": 0.29, "standard_deviation": 0.73, "sites": 6}}, {"charge": "0", "sites_by_where_its_carriers_lie": {"on or beside the defect": 6}, "sites_where_it_is_the_lowest_of_the_charges_tried_somewhere_in_the_gap": 0, "sites_by_unpaired_electrons": {"1": 6}, "sites_by_element_with_most_spin": {"Br": 4, "O": 2}, "spin_on_the_added_Br_where_the_state_has_unpaired_electrons": {"mean": 0.5, "standard_deviation": 0.1, "sites": 6}, "bonds_of_the_added_Br": {"Ti": {"mean_number": 1.8, "mean_length_angstrom": 2.68}, "O": {"mean_number": 0.7, "mean_length_angstrom": 2.27}}, "formation_energy_in_r2scan_ev": {"mean": 2.57, "standard_deviation": 0.66, "sites": 6}}, {"charge": "−1", "sites_where_it_is_the_lowest_of_the_charges_tried_somewhere_in_the_gap": 6, "sites_by_unpaired_electrons": {"0": 6}, "bonds_of_the_added_Br": {"Ti": {"mean_number": 2.8, "mean_length_angstrom": 2.68}}, "formation_energy_in_r2scan_ev": {"mean": 3.71, "standard_deviation": 0.55, "sites": 6}}], "film": {"cells": 6, "atoms_in_a_cell": {"O": 72, "Ti": 36}, "atoms_of_all_its_cells_by_number_of_bonds_in_r2scan": {"O": {"2": 92, "3": 292, "4": 48}, "Ti": {"4": 3, "5": 57, "6": 137, "7": 19}}, "density_in_r2scan_rvv10_g_per_cm3": 3.85, "static_dielectric_constant_in_r2scan": 33.0, "electronic_dielectric_constant_in_r2scan": 5.6, "gap_in_hse06_ev": 4.24, "gap_in_r2scan_ev": 2.98, "cells_found_to_trap_one_hole_stably_with_nothing_added_in_hse06": "6 of 6", "level_of_that_hole_above_valence_edge_in_hse06_ev": {"mean": 1.12, "standard_deviation": 0.08, "sites": 6}, "cells_found_to_trap_one_electron_stably_with_nothing_added_in_hse06": "6 of 6", "level_of_that_electron_above_valence_edge_in_hse06_ev": {"mean": 3.54, "standard_deviation": 0.08, "sites": 6}}, "run_times": ["a batch of r²SCAN relaxations in our DFT code, 112 runs (108 to 109 atoms): 12 to 623 s each on 16 vCPUs (AMD EPYC).", "a batch of HSE06 relaxations in our DFT code, 31 runs (108 to 109 atoms): 38 to 628 s each on 16 vCPUs (AMD EPYC).", "a batch of HSE06 single points in our DFT code, 6 runs (109 atoms): 82 to 276 s each on 16 vCPUs (AMD EPYC)."]}